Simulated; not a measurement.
{"property": "core-level binding energies and their shifts (XPS)", "surface": "bare monoclinic HfO₂(001)", "species": "HfCp(NMe2)3 ((cyclopentadienyl)tris(dimethylamido)hafnium), adsorbed whole. 2 of its N are each bonded to 1 Hf of the surface; its Hf is bonded to 2 O of the surface. Within the slab 1 Hf–O bond opened and 1 Hf–O bond formed.", "structure_from": "r²SCAN+rVV10 in our DFT code relaxed it, after a search with a learned potential. It's the lowest structure found in which the adsorbate stays whole, and its reactions, which may lead lower, weren't searched for. In that functional it lies at -4.12 eV from the clean slab and the free adsorbate.", "series": ["Core levels after adsorption of compounds of Hf on bare monoclinic HfO₂(001), changing the ligands", "Core levels after adsorption of HfCp(NMe2)3 on monoclinic HfO₂(001), changing how the surface is ended"], "slab": "The slab was cut from the bulk crystal, with 4 trilayers, of which the lowest is held. Its back is bare and relaxed. Here its cell has 64 O, 33 Hf, 11 C, 23 H and 3 N in all, on 1.06 nm², which makes 0.95 of the added species per nm². The clean face is metastable, as a rearranged form of a slab of 96 atoms lies about 0.4 eV lower in r²SCAN+rVV10.", "definition": "A binding energy is the energy that takes one electron out of that atom's core shell, with the other electrons relaxed and the nuclei held, as in the main line of an X-ray photoelectron spectrum (XPS). It counts from the clean face's vacuum level, with the substrate's own lines held where they are on the clean face, as spectra are aligned in practice. A measured spectrum counts from the sample's Fermi level, and so lies several eV lower, so it's the distances between the lines here, the substrate's included, that compare with one. A shift is this line less the other, so that a positive one is a higher binding energy. Its initial-state part is the change in the depth of the shell's Kohn–Sham level without a hole, and its final-state part is the rest, which is negative where the hole is better screened. Satellites, multiplets and vibrations are left out.", "method": "Plane-wave PAW DFT in VASP 6.6.1, in r²SCAN, HSE06 and PBEsol, all on that one structure, with a cutoff of 450 eV, real-space projectors, Gaussian smearing of 0.05 eV, the Γ point, and the Coulomb kernel cut off across the vacuum. The PAW files are O, Hf_sv_GW, C, H and N_GW. Each energy is the difference of two self-consistent total energies, with and without the hole (ΔSCF). The hole is spherical and has no spin, and the rest of the core is frozen. The runs have no spin. The electron leaves the slab. Our own classical correction turns the thin slab, with a hole in every cell, into a thick solid with one hole. It treats the hole as a charge in a layered dielectric (after Komsa and Pasquarello, Phys. Rev. Lett. 110, 095505, 2013), whose permittivity is the slab's own answer to a field in r²SCAN. With a hole the bands' fillings are held, with few or no empty bands, so VASP's warnings of too few bands and of their order are expected. The energy is minimised until a step gains under 3 meV, or for at most 16 steps (twice, if those still gain over 30), in PBEsol from the ground state's orbitals, and then in each other functional from the last one's. That aims at the state which grows out of the ground state, though where the hole pulls an empty level down, electrons can drift into it. Charges are Bader's, from critic2, and count the hole's own. They're only a rough guide to a shift, since a hole makes its atom's basin swell, and the border between two atoms of one element moves easily. So a species' gain of Bader electrons overstates what the hole draws from the slab, most of all where its atom is bonded to the surface. A bond here is a distance within about 0.4 Å of the sum of two covalent radii.", "scale": "The calculation gives only differences, so each functional is made to match one measured line of each element, which no shift depends on: Hf 4f7/2 at 14.2 eV from the Fermi level in hafnium (as given by the X-Ray Data Booklet), with HSE06 made to match r²SCAN on HfCl4 gas instead; N 1s at 405.52 eV in NH3 gas (as given by Jana and Herbert, 2023); C 1s at 290.84 eV in CH4 gas (as given by Wang and Chong, 2025); O 1s at 539.9 eV in H2O gas (as given by Ozaki et al., 2016). ", "known_errors": "Our lab check was on OH, water and small molecules on oxides, half of them on TiO₂. r²SCAN missed 14 measured shifts between two lines of one element in one sample by 0.30 eV on average, or 11% of their mean size (HSE06 by 0.31 eV and PBEsol by 0.29 eV), and by 1.1 at most, and had the right sign in 14 of the 14 of 0.2 eV or more. It missed 4 distances between lines of unlike elements by 0.34 eV on average, or 0.16% (HSE06 by 0.26 eV and PBEsol by 0.53 eV), and by 0.5 at most. That met our own marks. It had no case like this one, with such a species on this sort of substrate, so these values' errors may be larger. A transition metal's own line in a compound is less sure: r²SCAN missed 6 measured shifts of Ti, Cr, Fe and Co between gases by 0.45 eV on average, or 18% (HSE06 by 0.30 eV). The scale of Hf is set in a metallic crystal, and carries over to other materials less well. On such scales r²SCAN's binding energies of gases were off from measurements by -0.1 to +0.1 eV for Sn, -1.2 to -0.3 eV for Ti, -1.1 to -0.3 eV for Cr, +0.3 to +0.4 eV for Fe and +0.2 to +0.9 eV for Co (at most 0.3%), and no other element was tested. A distance between such a line and another element's has that error too, and shifts between like compounds should be surer. On the molecules by which we chose the PAW files, r²SCAN's shifts differed on average from those of all-electron PySCF, whose whole core relaxes, by 0.04 eV for Hf (2%; 3 molecules; 0.25 eV in the final-state part alone), 0.04 eV for N (1%; 8 molecules; 0.02 eV in the final-state part alone), 0.05 eV for C (1%; 10 molecules; 0.03 eV in the final-state part alone) and 0.03 eV for O (2%; 8 molecules; 0.05 eV in the final-state part alone). In tests on a few insulators and semiconductors, a line moved by 0.03 eV on average and 0.16 at most with the holes twice as far apart, at the same coverage (21 holes, in PBEsol); by 0.03 eV on average and 0.10 at most with a thicker slab (9 holes, in PBEsol); by 0.01 eV on average and 0.08 at most with a finer k-mesh (15 holes, in PBEsol); by 0.03 eV on average and 0.13 at most with a cutoff of 600 eV and exact projectors (9 holes, in r²SCAN). Between our thin slabs of one compound, the distance of the substrate's own lines from each other varies by up to about 0.4 eV (0.7 in SrTiO₃). No shift of a surface species from a free molecule was checked against measurements, and such a one also has the error of the face's vacuum level. The lines are for this coverage, and include the field of the species in the other cells. In three PBEsol tests outside metals, a quarter of the coverage moved a line by 0.14 to 0.37 eV, or 14 to 27% of the species' change to the vacuum level. A line also depends on its structure: bonds 0.02 Å shorter moved one molecule's Hf 4f by 0.22 eV.", "doubts_on_the_structure": ["It counts as whole, but has 1 Hf–N bond stretched by over 18%, and so has gone part of the way to a reaction."], "substrate": {"about": "Its own lines are of a hole on one atom near the clean slab's middle, which is only 5 Å under its outermost atoms, moved by their initial-state shifts to the mean of that element's atoms there.", "binding_energy_eV": {"Hf 4f7/2": {"r²SCAN": 22.11, "HSE06": 22.1, "PBEsol": 21.76}, "O 1s": {"r²SCAN": 536.05, "HSE06": 536.04, "PBEsol": 536.18}}, "standard_deviation_of_those_atoms'_levels_in_r²SCAN_eV": {"Hf": 0.02, "O": 0.19}, "electronic_permittivity_in_the_slab's_middle_in_r²SCAN": 4.2, "change_of_the_vacuum_level_from_the_clean_face's_in_r²SCAN_eV": -0.7}, "lines": [{"line": "Hf 4f7/2", "atom": "Hf1", "which_is": "Hf in HfCp(NMe2)3, bonded to 3 N and 5 C, and to 2 O of the surface", "atoms_like_it_with_itself": 1, "bond_lengths_ang": {"N": [2.12, 2.29, 2.52], "C": [2.52, 2.55, 2.58, 2.65, 2.65], "surface O": [2.2, 2.25]}, "height_over_the_clean_face's_outermost_heavy_atom_ang": 1.8, "binding_energy_eV": {"r²SCAN": 21.36, "HSE06": 21.3, "PBEsol": 21.05}, "shifts": [{"from": "the substrate's own line", "eV": {"r²SCAN": -0.76, "HSE06": -0.8, "PBEsol": -0.71}, "initial-state_part_in_r²SCAN_eV": -0.5, "final-state_part_in_r²SCAN_eV": -0.26}, {"from": "free HfCp(NMe2)3's Hf bonded to 3 N and 5 C", "eV": {"r²SCAN": 0.91, "HSE06": 0.91, "PBEsol": 0.88}, "initial-state_part_in_r²SCAN_eV": 1.93, "final-state_part_in_r²SCAN_eV": -1.02}], "in_r²SCAN": {"bader_charge_without_and_with_the_hole_e": [2.41, 2.36], "correction_for_the_hole's_images_already_included_eV": 3.5}}, {"line": "N 1s", "atom": "N2", "which_is": "N in HfCp(NMe2)3, bonded to 2 C and Hf, and to Hf of the surface", "atoms_like_it_with_itself": 1, "bond_lengths_ang": {"C": [1.47, 1.47], "Hf": [2.29], "surface Hf": [2.22]}, "height_over_the_clean_face's_outermost_heavy_atom_ang": 1.6, "binding_energy_eV": {"r²SCAN": 403.2, "HSE06": 403.28, "PBEsol": 403.4}, "shifts": [{"from": "free HfCp(NMe2)3's N bonded to 2 C and Hf (the mean of 3 such atoms, at 402.88 eV in r²SCAN, which lie from 402.71 to 402.98)", "eV": {"r²SCAN": 0.32, "HSE06": 0.41, "PBEsol": 0.32}, "initial-state_part_in_r²SCAN_eV": 1.38, "final-state_part_in_r²SCAN_eV": -1.06}], "in_r²SCAN": {"bader_charge_without_and_with_the_hole_e": [-1.3, -1.22], "species'_gain_of_bader_electrons_with_the_hole": 0.23, "correction_for_the_hole's_images_already_included_eV": 3.4}}, {"line": "N 1s", "atom": "N3", "which_is": "N in HfCp(NMe2)3, bonded to 2 C and Hf, and to Hf of the surface", "atoms_like_it_with_itself": 1, "bond_lengths_ang": {"C": [1.47, 1.48], "Hf": [2.52], "surface Hf": [2.18]}, "height_over_the_clean_face's_outermost_heavy_atom_ang": 1.1, "binding_energy_eV": {"r²SCAN": 403.59, "HSE06": 403.68, "PBEsol": 403.73}, "shifts": [{"from": "free HfCp(NMe2)3's N bonded to 2 C and Hf (the mean of 3 such atoms, at 402.88 eV in r²SCAN, which lie from 402.71 to 402.98)", "eV": {"r²SCAN": 0.71, "HSE06": 0.8, "PBEsol": 0.65}, "initial-state_part_in_r²SCAN_eV": 1.76, "final-state_part_in_r²SCAN_eV": -1.05}], "in_r²SCAN": {"bader_charge_without_and_with_the_hole_e": [-1.27, -1.2], "species'_gain_of_bader_electrons_with_the_hole": 0.23, "correction_for_the_hole's_images_already_included_eV": 3.35}}, {"line": "C 1s", "atom": "C4", "which_is": "C in HfCp(NMe2)3, bonded to 3 H and N", "atoms_like_it_with_itself": 6, "bond_lengths_ang": {"H": [1.08, 1.1, 1.1], "N": [1.46]}, "height_over_the_clean_face's_outermost_heavy_atom_ang": 4.5, "binding_energy_eV": {"r²SCAN": 290.5, "HSE06": 290.51, "PBEsol": 290.54}, "shifts": [{"from": "free HfCp(NMe2)3's C bonded to 3 H and N", "eV": {"r²SCAN": -0.25, "HSE06": -0.26, "PBEsol": -0.19}, "initial-state_part_in_r²SCAN_eV": 0.62, "final-state_part_in_r²SCAN_eV": -0.87}], "in_r²SCAN": {"bader_charge_without_and_with_the_hole_e": [0.41, -0.73], "species'_gain_of_bader_electrons_with_the_hole": 0.18, "range_of_the_like_atoms'_initial-state_shifts_from_this_one_eV": [-0.3, 0.76], "correction_for_the_hole's_images_already_included_eV": 3.78}}, {"line": "N 1s", "atom": "N5", "which_is": "N in HfCp(NMe2)3, bonded to 2 C and Hf", "atoms_like_it_with_itself": 1, "bond_lengths_ang": {"C": [1.46, 1.46], "Hf": [2.12]}, "height_over_the_clean_face's_outermost_heavy_atom_ang": 3.1, "binding_energy_eV": {"r²SCAN": 402.59, "HSE06": 402.59, "PBEsol": 402.84}, "shifts": [{"from": "free HfCp(NMe2)3's N bonded to 2 C and Hf (the mean of 3 such atoms, at 402.88 eV in r²SCAN, which lie from 402.71 to 402.98)", "eV": {"PBEsol": -0.24}, "initial-state_part_in_r²SCAN_eV": 0.82, "final-state_part_in_r²SCAN_eV": -1.1}], "in_r²SCAN": {"bader_charge_without_and_with_the_hole_e": [-1.24, -1.18], "species'_gain_of_bader_electrons_with_the_hole": 0.19, "correction_for_the_hole's_images_already_included_eV": 3.58}}, {"line": "C 1s", "atom": "C6", "which_is": "C in HfCp(NMe2)3, bonded to H, 2 C and Hf", "atoms_like_it_with_itself": 5, "bond_lengths_ang": {"H": [1.08], "C": [1.41, 1.42], "Hf": [2.55]}, "height_over_the_clean_face's_outermost_heavy_atom_ang": 2.6, "binding_energy_eV": {"r²SCAN": 289.61, "HSE06": 289.68, "PBEsol": 289.7}, "shifts": [{"from": "free HfCp(NMe2)3's C bonded to H, 2 C and Hf", "eV": {"r²SCAN": -0.32, "HSE06": -0.35, "PBEsol": -0.29}, "initial-state_part_in_r²SCAN_eV": 0.64, "final-state_part_in_r²SCAN_eV": -0.96}], "in_r²SCAN": {"bader_charge_without_and_with_the_hole_e": [-0.17, -1.29], "species'_gain_of_bader_electrons_with_the_hole": 0.16, "range_of_the_like_atoms'_initial-state_shifts_from_this_one_eV": [-0.05, 0.06], "correction_for_the_hole's_images_already_included_eV": 3.55}}, {"line": "Hf 4f7/2", "atom": "Hf7", "which_is": "surface Hf bonded to 6 O, and to N of the species", "atoms_like_it_with_itself": 1, "bond_lengths_ang": {"O": [2.08, 2.09, 2.13, 2.19, 2.21, 2.72], "species N": [2.22]}, "height_over_the_clean_face's_outermost_heavy_atom_ang": -0.6, "binding_energy_eV": {"r²SCAN": 21.9, "HSE06": 21.89, "PBEsol": 21.57}, "shifts": [{"from": "the substrate's own line", "eV": {"r²SCAN": -0.21, "HSE06": -0.21, "PBEsol": -0.19}, "initial-state_part_in_r²SCAN_eV": -0.16, "final-state_part_in_r²SCAN_eV": -0.05}], "in_r²SCAN": {"bader_charge_without_and_with_the_hole_e": [2.62, 2.72], "correction_for_the_hole's_images_already_included_eV": 3.23}}, {"line": "O 1s", "atom": "O8", "which_is": "surface O bonded to 2 Hf, and to Hf of the species", "atoms_like_it_with_itself": 2, "bond_lengths_ang": {"Hf": [2.0, 2.21], "species Hf": [2.2]}, "height_over_the_clean_face's_outermost_heavy_atom_ang": 0.1, "binding_energy_eV": {"r²SCAN": 535.14, "HSE06": 535.12, "PBEsol": 535.3}, "shifts": [{"from": "the substrate's own line", "eV": {"r²SCAN": -0.9, "HSE06": -0.93, "PBEsol": -0.88}, "initial-state_part_in_r²SCAN_eV": -0.81, "final-state_part_in_r²SCAN_eV": -0.09}], "in_r²SCAN": {"bader_charge_without_and_with_the_hole_e": [-1.32, -0.8], "range_of_the_like_atoms'_initial-state_shifts_from_this_one_eV": [0.0, 0.2], "correction_for_the_hole's_images_already_included_eV": 3.27}}, {"line": "Hf 4f7/2", "atom": "Hf9", "which_is": "surface Hf bonded to 4 O, and to N of the species", "atoms_like_it_with_itself": 1, "bond_lengths_ang": {"O": [1.92, 1.94, 2.1, 2.25], "species N": [2.18]}, "height_over_the_clean_face's_outermost_heavy_atom_ang": -0.8, "doubt": "Its energy was slow to settle, probably as electrons drifted into a level that the hole pulls down. So every functional's value may include some or all of that transfer, and a measured line may be split, or lie higher. ", "binding_energy_eV": {"r²SCAN": 21.97, "HSE06": 22.03, "PBEsol": 21.67}, "shifts": [{"from": "the substrate's own line", "eV": {"r²SCAN": -0.14, "HSE06": -0.07, "PBEsol": -0.09}, "initial-state_part_in_r²SCAN_eV": -0.18, "final-state_part_in_r²SCAN_eV": 0.04}], "in_r²SCAN": {"bader_charge_without_and_with_the_hole_e": [2.54, 2.62], "correction_for_the_hole's_images_already_included_eV": 3.23}}], "agreement_of_the_functionals": {"shifts_whose_sign_they_agree_on": 9, "shifts_whose_sign_they_disagree_on": 0, "other_shifts_within_0.1_eV_of_zero_in_one_or_more": 1, "their_mean_span": "0.07 eV, or 14% of the shifts' mean size"}, "clean_face's_top_atoms'_binding_energies_in_r²SCAN_eV": ["O bonded to 2 Hf, 0.3 Å deep: 535.15", "Hf bonded to 5 O, 0.9 Å deep: 22.14", "Hf bonded to 6 O, 1.1 Å deep: 21.97", "O bonded to 3 Hf, 1.7 Å deep: 536.33", "O bonded to 4 Hf, 2.0 Å deep: 536.36", "O bonded to 4 Hf, 2.6 Å deep: 536.13"], "structure": {"about": "In Å, with z along the outward normal. The atoms with lines are numbered, and the rest of the species and the slab's nearest atoms follow.", "cell_ang": [[10.179, 0.0, 0.0], [0.0, 10.368, 0.0], [0.0, 0.0, 26.0]], "atoms": ["Hf1 0.00 0.00 0.00", "N2 2.26 -0.30 -0.23", "N3 -2.36 -0.51 -0.71", "C4 -0.71 -1.76 2.65", "N5 -0.23 -1.67 1.27", "C6 -1.22 2.12 0.73", "Hf7 2.10 -0.40 -2.43", "O8 0.62 1.11 -1.79", "Hf9 -3.28 0.04 -2.62", "C -1.19 1.25 1.84", "C 0.15 1.16 2.30", "C 0.93 2.00 1.48", "C 0.09 2.60 0.53", "H -2.04 0.77 2.29", "H 0.51 0.58 3.13", "H 1.98 2.18 1.60", "H 0.40 3.31 -0.23", "H -2.08 2.42 0.15", "C 0.12 -3.05 0.93", "H 0.90 -3.43 1.60", "H -0.74 -3.73 1.07", "H 0.46 -3.15 -0.09", "H -1.09 -0.83 3.04", "H -1.51 -2.51 2.73", "H 0.10 -2.10 3.32", "C 2.80 -1.48 0.46", "C 3.22 0.80 -0.05", "H 2.32 -2.39 0.10", "H 3.87 -1.58 0.26", "H 2.64 -1.41 1.54", "H 4.16 0.56 -0.56", "H 2.83 1.74 -0.45", "H 3.47 0.95 1.01", "C -2.47 -1.97 -0.91", "C -3.33 -0.24 0.38", "H -3.52 -2.30 -0.88", "H -2.07 -2.29 -1.88", "H -1.96 -2.52 -0.13", "H -3.42 0.82 0.58", "H -3.02 -0.77 1.29", "H -4.32 -0.61 0.11", "O -4.38 1.39 -1.81", "O -1.89 1.10 -3.47", "Hf -0.36 2.34 -3.02", "O 3.13 1.13 -3.39", "O 3.88 -1.48 -2.23", "O -3.70 -1.65 -3.78", "O 1.59 -1.79 -3.96", "O 0.33 -1.46 -1.69", "O 1.05 -4.36 -1.85", "O -4.30 0.89 -4.43", "O -1.64 6.40 -3.37", "O -4.21 6.09 -1.88", "Hf 0.14 -2.97 -2.99", "O -6.60 3.72 -1.99", "O -1.52 3.69 -2.12", "O 0.78 0.87 -4.44", "Hf -5.23 -2.91 -3.05", "O -0.94 8.45 -4.63", "Hf -5.55 2.43 -3.03", "O 1.19 3.45 -3.91", "Hf -2.73 1.95 -5.32", "Hf -2.92 4.97 -2.83", "Hf -2.51 7.27 -5.22", "Hf -4.93 -0.63 -5.69"]}, "run_times": ["the ground state of a slab in VASP, in PBEsol and then r²SCAN and then HSE06, with its answer to a field (134 atoms): 2,010 s on 16 vCPUs (Intel Xeon).", "a core hole of a slab in VASP, in PBEsol and then r²SCAN and then HSE06, 9 runs (134 atoms): 1,234 to 2,093 s each on 16 vCPUs (AMD EPYC, Intel Xeon)."]}